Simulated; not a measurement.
{"material": "LaSc₀.₅In₀.₅O₃/BaZr₀.₅Hf₀.₅O₃ on LaSc₀.₅In₀.₅O₃(001)", "family": "junctions of perovskite oxides", "design": {"substrate": "LaSc0.5In0.5O3", "face": "001", "first": "LaSc0.5In0.5O3", "second": "BaZr0.5Hf0.5O3"}, "junction": "LaSc₀.₅In₀.₅O₃/BaZr₀.₅Hf₀.₅O₃ on LaSc₀.₅In₀.₅O₃(001)", "structure": "perovskite", "substrate": "LaSc₀.₅In₀.₅O₃", "face": "(001)", "method": {"program": "dft", "version": "0.2.0 for most permittivities and relaxations of superlattices", "settings": "PAW at 520 eV. Each layer is relaxed in r²SCAN as a strained bulk crystal. Its band edges are those of a dielectric-dependent hybrid, which is PBE0 with its share of exact exchange set once to the inverse of the layer's electronic permittivity in r²SCAN. r²SCAN adds the shifts from a finer k-mesh and from spin–orbit coupling. The potentials at the atoms of an r²SCAN superlattice line up the two layers, whose middles are held while the interfaces relax, and the barriers are the mean of its two interfaces'."}, "check_against_measurements": {"summary": "The barrier for holes was compared with five measured junctions (Schafranek et al., 2011; Treske et al., 2015; Baniecki et al., 2017; Kim et al., 2019; Hoffmann et al., 2026), which are too few for a verdict. Two of the five are photoemission values that their authors think 0.3 and 0.4 eV too small, and two more junctions were left out since laboratories disagree. Its mean error was 0.58 eV in a value, more than the measured values' mean size of 0.34 eV, and 0.43 eV in a change between two junctions, which beats predicting no change (0.73 eV) only through one of the five. Two barriers calculated as 1.1 eV were measured as 0.16 and 0.30 eV, and one calculated as −0.54 eV as 0.15 eV. HSE06, which hadn't been chosen beforehand, did better on the same five, with 0.37 eV in a value and 0.16 eV in a change. The barrier for electrons did worse than predicting no change, with a mean error of 1.2 eV on six junctions, whose values were derived from valence offsets and gaps, or from tunnelling fits that their authors call underestimates (Kim et al., 2017 and 2019; Cho et al., 2021). Alloys and the gaps are unchecked.", "properties": {"barrier for holes": {"bar": "missed, with too few cases, an error in a change of 0.43 eV, against a bar of 0.35 and 0.73 for predicting no change, and an error in a value of 0.58 eV, against a bar of 0.17", "least_change_taken_as_resolved": "0.75 eV"}}, "failed": {"barrier for electrons": "an error in a change of 0.83 eV, against a bar of 0.13 and 0.27 for predicting no change"}}, "warnings": "An alloy is one small ordered cell, the interfaces are undoped, and the atoms don't vibrate. Whether a layer could be grown, or would relax its strain, separate or take another structure, is untested. Each bulk layer keeps a centre of inversion, so a ferroelectric is calculated unpolarised. The superlattice's free planes can polarise. In five junctions with a titanate, barring their moves in the plane changed the r²SCAN line-up by up to 0.05 eV. Relaxed in the DFT code's r²SCAN, eleven alloys' lattice constants lay from 0.1% below to 0.8% above the interpolated ones, so an alloy's strains can be out by that much. Two B cations in equal amounts are in rock-salt order, whose gap may be far from a random alloy's. The layers share an AO plane at one interface and a BO₂ plane at the other, and the barriers are the mean of the two. Those planes leave no charge even where the cations' valences differ, so any electron gas is left out.", "definitions": "The barrier for electrons is the second layer's conduction edge less the first's, and that for holes is the first's valence edge less the second's. Of the four methods, the last is the result, and the only one that the check against measurements speaks of. The substrate only sets the lattice in the plane. Strain is positive under tension, against a lattice that in an alloy is interpolated linearly between calculated ones.", "barriers_from_the_first_layer_into_the_second_eV": {"r²SCAN": {"electrons": -1.169, "holes": 0.438}, "HSE06": {"electrons": -1.363, "holes": 0.469}, "dielectric-dependent hybrid": {"electrons": -1.319, "holes": 0.502}, "that hybrid with spin–orbit coupling": {"electrons": -1.374, "holes": 0.507}}, "calculated_alignment": "staggered (type II)", "layers": [{"material": "LaSc₀.₅In₀.₅O₃", "is_an_ordered_model_of_an_alloy": true, "strains_along_the_cell_vectors_in_the_plane_percent": [0.0, 0.0], "principal_strains_in_the_plane_percent": [0.0, 0.0], "strain_along_the_growth_percent": -0.08, "mean_bonds_A": {"In–O": 2.168, "Sc–O": 2.104}, "mean_B_O_B_angles_degrees": {"in the plane": 147.2, "across the plane": 144.9}, "electronic_permittivity_r2scan": 4.52, "share_of_exact_exchange": 0.221, "orbitals_of_the_edges_r2scan": {"valence": {"O 2p": 0.948, "In 4d": 0.014, "La 5p": 0.025, "La 5d": 0.007}, "conduction": {"O 2s": 0.029, "O 2p": 0.041, "In 5p": 0.042, "Sc 3d": 0.339, "La 5d": 0.276, "La 4f": 0.268}}, "gap_eV": {"r²SCAN": 4.751, "HSE06": 5.905, "dielectric-dependent hybrid": 6.361, "that hybrid with spin–orbit coupling": 6.361}, "structure_before_relaxing_A": {"symbols": ["O", "O", "O", "O", "O", "O", "O", "O", "O", "O", "O", "O", "In", "Sc", "Sc", "In", "La", "La", "La", "La"], "cell": [[5.786, 0.0, 0.0], [0.0, 5.786, 0.0], [0.0, 0.0, 8.182]], "positions": [[1.30185, 1.59115, -0.204566], [4.19485, 1.30185, 0.204566], [1.59115, 4.48415, -0.204566], [4.48415, 4.19485, 0.204566], [0.289277, 0.0, 2.0455], [2.603723, 2.893, 2.0455], [1.30185, 1.59115, 4.295566], [4.19485, 1.30185, 3.886434], [1.59115, 4.48415, 4.295566], [4.48415, 4.19485, 3.886434], [-0.289277, 0.0, 6.1365], [3.182277, 2.893, 6.1365], [0.0, 0.0, 0.0], [2.893, 2.893, 0.0], [0.0, 0.0, 4.091], [2.893, 2.893, 4.091], [2.893, 0.0, 2.0455], [0.0, 2.893, 2.0455], [2.893, 0.0, 6.1365], [0.0, 2.893, 6.1365]]}, "structure_after_relaxing_A": {"symbols": ["O", "O", "O", "O", "O", "O", "O", "O", "O", "O", "O", "O", "In", "Sc", "Sc", "In", "La", "La", "La", "La"], "cell": [[5.786, 0.0, 0.0], [0.0, 5.786, 0.0], [-0.00508, 0.0, 8.175417]], "positions": [[1.192541, 1.745081, 7.727434], [4.040841, 1.192529, 0.468672], [1.740079, 4.593471, 7.706745], [4.58838, 4.040919, 0.447983], [0.609466, 0.213451, 2.078834], [2.280994, 3.106451, 2.008875], [1.145301, 1.700471, 4.55638], [4.08808, 1.147919, 3.639725], [1.69284, 4.638081, 4.535691], [4.635619, 4.085529, 3.619037], [5.171454, -0.213451, 6.096583], [3.499926, 2.679549, 6.166542], [-0.0, -0.0, 0.0], [2.893, 2.893, 0.0], [-0.00254, -0.0, 4.087708], [2.89046, 2.893, 4.087708], [2.955692, -0.253078, 2.049441], [-0.065232, 2.639922, 2.038267], [2.825228, 0.253078, 6.125976], [0.060152, 3.146078, 6.137149]]}}, {"material": "BaZr₀.₅Hf₀.₅O₃", "is_an_ordered_model_of_an_alloy": true, "strains_along_the_cell_vectors_in_the_plane_percent": [-2.38, -2.38], "principal_strains_in_the_plane_percent": [-2.38, -2.38], "strain_along_the_growth_percent": 1.54, "mean_bonds_A": {"Zr–O": 2.089, "Hf–O": 2.074}, "mean_B_O_B_angles_degrees": {"in the plane": 167.4, "across the plane": 180.0}, "electronic_permittivity_r2scan": 4.43, "share_of_exact_exchange": 0.226, "orbitals_of_the_edges_r2scan": {"valence": {"O 2p": 0.988}, "conduction": {"O 2p": 0.011, "Zr 4d": 0.572, "Hf 5d": 0.417}}, "gap_eV": {"r²SCAN": 4.02, "HSE06": 5.011, "dielectric-dependent hybrid": 5.544, "that hybrid with spin–orbit coupling": 5.495}, "structure_before_relaxing_A": {"symbols": ["O", "O", "O", "O", "O", "O", "O", "O", "O", "O", "O", "O", "Zr", "Hf", "Hf", "Zr", "Ba", "Ba", "Ba", "Ba"], "cell": [[5.786, 0.0, 0.0], [0.0, 5.786, 0.0], [0.0, 0.0, 8.503967]], "positions": [[1.30185, 1.59115, -0.2126], [4.19485, 1.30185, 0.2126], [1.59115, 4.48415, -0.2126], [4.48415, 4.19485, 0.2126], [0.289298, 0.0, 2.125992], [2.603702, 2.893, 2.125992], [1.59115, 1.30185, 4.464584], [4.48415, 1.59115, 4.039383], [1.30185, 4.19485, 4.464584], [4.19485, 4.48415, 4.039383], [-0.289298, 0.0, 6.377975], [3.182298, 2.893, 6.377975], [0.0, 0.0, 0.0], [2.893, 2.893, 0.0], [0.0, 0.0, 4.251983], [2.893, 2.893, 4.251983], [2.893, 0.0, 2.125992], [0.0, 2.893, 2.125992], [2.893, 0.0, 6.377975], [0.0, 2.893, 6.377975]]}, "structure_after_relaxing_A": {"symbols": ["O", "O", "O", "O", "O", "O", "O", "O", "O", "O", "O", "O", "Zr", "Hf", "Hf", "Zr", "Ba", "Ba", "Ba", "Ba"], "cell": [[5.786, 0.0, 0.0], [0.0, 5.786, 0.0], [3.7e-05, -5.2e-05, 8.510845]], "positions": [[1.291161, 1.61063, 8.510763], [4.175321, 1.291132, 0.000102], [1.610717, 4.494816, 8.510743], [4.494876, 4.175318, 8.2e-05], [7.5e-05, 3e-06, 2.138355], [2.892943, 2.892971, 2.117067], [1.601895, 1.282292, 4.255504], [4.503698, 1.601842, 4.25532], [1.282339, 4.184106, 4.255524], [4.184143, 4.503656, 4.255341], [5.785962, -5.5e-05, 6.372489], [2.893094, 2.892976, 6.393778], [0.0, -0.0, 0.0], [2.893, 2.893, 0.0], [1.9e-05, -2.6e-05, 4.255422], [2.893019, 2.892974, 4.255422], [2.893014, -3.7e-05, 2.12771], [4e-06, 2.893011, 2.127712], [2.893023, -1.6e-05, 6.383135], [3.3e-05, 2.892937, 6.383132]]}}], "superlattice": {"thicknesses_A": {"BaZr₀.₅Hf₀.₅O₃": 23.4, "LaSc₀.₅In₀.₅O₃": 26.6}, "atoms_held": [1, 3, 6, 8, 11, 14, 17, 20, 23, 26, 29, 31, 34, 36, 39, 42, 45, 48, 51, 53, 56, 59, 63, 66, 70, 73, 76, 79, 82, 85, 89, 92, 95, 98, 102, 105, 108, 111, 115, 118], "structure_before_relaxing_A": {"symbols": ["O", "O", "O", "O", "O", "O", "O", "O", "O", "O", "O", "O", "O", "O", "O", "O", "O", "O", "O", "O", "O", "O", "O", "O", "O", "O", "O", "O", "O", "O", "O", "O", "O", "Zr", "Zr", "Zr", "Hf", "Hf", "Hf", "Hf", "Hf", "Zr", "Zr", "Zr", "Ba", "Ba", "Ba", "Ba", "Ba", "Ba", "Ba", "Ba", "Ba", "Ba", "Ba", "O", "O", "O", "O", "O", "O", "O", "O", "O", "O", "O", "O", "O", "O", "O", "O", "O", "O", "O", "O", "O", "O", "O", "O", "O", "O", "O", "O", "O", "O", "O", "O", "O", "O", "O", "O", "O", "O", "O", "In", "In", "In", "Sc", "Sc", "Sc", "Sc", "Sc", "Sc", "Sc", "In", "In", "In", "La", "La", "La", "La", "La", "La", "La", "La", "La", "La", "La", "La", "La"], "cell": [[5.786, 0.0, 0.0], [0.0, 5.786, 0.0], [-0.016408, -0.000143, 49.974929]], "positions": [[1.274716, 1.610539, 49.974847], [1.291161, 1.61063, 8.510763], [1.291198, 1.610578, 17.021608], [4.175358, 1.29108, 8.510947], [4.175395, 1.291028, 17.021792], [1.594272, 4.494725, 49.974827], [1.610717, 4.494816, 8.510743], [1.610754, 4.494764, 17.021588], [4.494913, 4.175266, 8.510927], [4.49495, 4.175214, 17.021772], [7.5e-05, 3e-06, 2.138355], [0.000112, 5.785951, 10.6492], [0.000149, 5.785899, 19.160045], [2.892943, 2.892971, 2.117067], [2.89298, 2.892919, 10.627912], [2.893017, 2.892867, 19.138757], [1.601895, 1.282292, 4.255504], [1.601932, 1.28224, 12.766349], [1.601969, 1.282188, 21.277194], [4.503698, 1.601842, 4.25532], [4.503735, 1.60179, 12.766165], [4.503772, 1.601738, 21.27701], [1.282339, 4.184106, 4.255524], [1.282376, 4.184054, 12.766369], [1.282413, 4.184002, 21.277214], [4.184143, 4.503656, 4.255341], [4.18418, 4.503604, 12.766186], [4.184217, 4.503552, 21.277031], [-3.8e-05, 5.785945, 6.372489], [-1e-06, 5.785893, 14.883334], [2.893094, 2.892976, 6.393778], [2.893131, 2.892924, 14.904623], [2.893168, 2.892872, 23.415468], [-0.0, 0.0, 0.0], [3.7e-05, 5.785948, 8.510845], [7.4e-05, 5.785896, 17.02169], [2.893037, 2.892948, 8.510845], [2.893074, 2.892896, 17.02169], [1.9e-05, 5.785974, 4.255422], [5.6e-05, 5.785922, 12.766267], [9.3e-05, 5.78587, 21.277112], [2.893019, 2.892974, 4.255422], [2.893056, 2.892922, 12.766267], [2.893093, 2.89287, 21.277112], [2.893014, 5.785963, 2.12771], [2.893051, 5.785911, 10.638555], [2.893088, 5.785859, 19.1494], [4e-06, 2.893011, 2.127712], [4.1e-05, 2.892959, 10.638557], [7.8e-05, 2.892907, 19.149402], [2.893023, -1.6e-05, 6.383135], [2.89306, 5.785932, 14.89398], [3.3e-05, 2.892937, 6.383132], [7e-05, 2.892885, 14.893977], [0.000107, 2.892833, 23.404822], [1.196453, 1.744938, 25.000695], [1.191373, 1.744938, 33.176112], [1.186293, 1.744938, 41.351529], [4.039673, 1.192386, 25.91735], [4.034593, 1.192386, 34.092767], [4.029513, 1.192386, 42.268184], [4.040841, 1.192529, 0.468672], [1.743991, 4.593328, 24.980006], [1.738911, 4.593328, 33.155423], [1.733831, 4.593328, 41.33084], [4.587212, 4.040776, 25.896661], [4.582132, 4.040776, 34.072078], [4.577052, 4.040776, 42.247495], [4.58838, 4.040919, 0.447983], [0.608298, 0.213308, 27.527512], [0.603218, 0.213308, 35.702929], [0.598138, 0.213308, 43.878346], [2.279826, 3.106308, 27.457553], [2.274746, 3.106308, 35.63297], [2.269666, 3.106308, 43.808387], [1.144133, 1.700328, 30.005058], [1.139053, 1.700328, 38.180475], [1.133973, 1.700328, 46.355892], [4.086912, 1.147776, 29.088403], [4.081832, 1.147776, 37.26382], [4.076752, 1.147776, 45.439237], [1.691672, 4.637938, 29.984369], [1.686592, 4.637938, 38.159786], [1.681512, 4.637938, 46.335203], [4.634451, 4.085386, 29.067715], [4.629371, 4.085386, 37.243132], [4.624291, 4.085386, 45.418549], [5.175366, 5.572406, 23.369844], [5.170286, 5.572406, 31.545261], [5.165206, 5.572406, 39.720678], [5.160126, 5.572406, 47.896095], [3.498758, 2.679406, 31.61522], [3.493678, 2.679406, 39.790637], [3.488598, 2.679406, 47.966054], [-0.001168, 5.785857, 25.448678], [-0.006248, 5.785857, 33.624095], [-0.011328, 5.785857, 41.799512], [2.891832, 2.892857, 25.448678], [2.886752, 2.892857, 33.624095], [2.881672, 2.892857, 41.799512], [2.893, 2.893, 0.0], [-0.003708, 5.785857, 29.536386], [-0.008788, 5.785857, 37.711803], [-0.013868, 5.785857, 45.88722], [2.889292, 2.892857, 29.536386], [2.884212, 2.892857, 37.711803], [2.879132, 2.892857, 45.88722], [2.954524, 5.532779, 27.498119], [2.949444, 5.532779, 35.673536], [2.944364, 5.532779, 43.848953], [5.7196, 2.639779, 27.486945], [5.71452, 2.639779, 35.662362], [5.70944, 2.639779, 43.837779], [2.82914, 0.252935, 23.399237], [2.82406, 0.252935, 31.574654], [2.81898, 0.252935, 39.750071], [2.8139, 0.252935, 47.925488], [0.058984, 3.145935, 31.585827], [0.053904, 3.145935, 39.761244], [0.048824, 3.145935, 47.936661]]}, "structure_after_relaxing_A": {"symbols": ["O", "O", "O", "O", "O", "O", "O", "O", "O", "O", "O", "O", "O", "O", "O", "O", "O", "O", "O", "O", "O", "O", "O", "O", "O", "O", "O", "O", "O", "O", "O", "O", "O", "Zr", "Zr", "Zr", "Hf", "Hf", "Hf", "Hf", "Hf", "Zr", "Zr", "Zr", "Ba", "Ba", "Ba", "Ba", "Ba", "Ba", "Ba", "Ba", "Ba", "Ba", "Ba", "O", "O", "O", "O", "O", "O", "O", "O", "O", "O", "O", "O", "O", "O", "O", "O", "O", "O", "O", "O", "O", "O", "O", "O", "O", "O", "O", "O", "O", "O", "O", "O", "O", "O", "O", "O", "O", "O", "O", "In", "In", "In", "Sc", "Sc", "Sc", "Sc", "Sc", "Sc", "Sc", "In", "In", "In", "La", "La", "La", "La", "La", "La", "La", "La", "La", "La", "La", "La", "La"], "cell": [[5.786, 0.0, 0.0], [0.0, 5.786, 0.0], [-0.016408, -0.000143, 49.974929]], "positions": [[1.214808, 1.663465, 49.591055], [1.291161, 1.61063, 8.510763], [1.291663, 1.608902, 17.002756], [4.175358, 1.29108, 8.510947], [4.187191, 1.312397, 17.041442], [1.637496, 4.579308, 49.58865], [1.610717, 4.494816, 8.510743], [1.599941, 4.493864, 16.991841], [4.494913, 4.175266, 8.510927], [4.47348, 4.196365, 17.042092], [0.150542, 0.015629, 2.122886], [0.000112, 5.785951, 10.6492], [0.054902, 5.766131, 19.163106], [2.743109, 2.914372, 2.129142], [2.89298, 2.892919, 10.627912], [2.813161, 2.88971, 19.138432], [1.593906, 1.279188, 4.317799], [1.601932, 1.28224, 12.766349], [1.669444, 1.186054, 21.476443], [4.47867, 1.563722, 4.198793], [4.503735, 1.60179, 12.766165], [4.551775, 1.657376, 21.106479], [1.28702, 4.186383, 4.320959], [1.282376, 4.184054, 12.766369], [1.229451, 4.146764, 21.351052], [4.214995, 4.470523, 4.198373], [4.18418, 4.503604, 12.766186], [4.066122, 4.597578, 21.269853], [-0.031576, 5.788066, 6.371919], [-1e-06, 5.785893, 14.883334], [2.921102, 2.893979, 6.397343], [2.893131, 2.892924, 14.904623], [3.119786, 2.688855, 23.345894], [-0.0477, 0.033916, 0.01409], [3.7e-05, 5.785948, 8.510845], [0.001694, 5.789251, 17.017055], [2.893037, 2.892948, 8.510845], [2.883003, 2.896897, 17.019527], [0.012232, 5.778925, 4.267154], [5.6e-05, 5.785922, 12.766267], [-0.024774, 5.794337, 21.280319], [2.879058, 2.885279, 4.232715], [2.893056, 2.892922, 12.766267], [2.901965, 2.906827, 21.287162], [2.900168, 5.765593, 2.149135], [2.893051, 5.785911, 10.638555], [2.886093, 5.800613, 19.146166], [-0.008254, 2.878661, 2.152005], [4.1e-05, 2.892959, 10.638557], [-0.005244, 2.910325, 19.112001], [2.897725, -0.009311, 6.381632], [2.89306, 5.785932, 14.89398], [-0.005371, 2.884114, 6.382092], [7e-05, 2.892885, 14.893977], [0.011842, 2.928928, 23.424918], [1.253971, 1.700545, 25.265988], [1.191373, 1.744938, 33.176112], [1.188911, 1.747639, 41.352638], [4.068964, 1.153699, 25.754816], [4.034593, 1.192386, 34.092767], [4.035613, 1.204838, 42.280145], [4.077575, 1.186749, 0.145611], [1.897518, 4.674235, 25.047506], [1.738911, 4.593328, 33.155423], [1.731707, 4.595926, 41.330324], [4.633303, 4.019223, 25.845872], [4.582132, 4.040776, 34.072078], [4.571667, 4.052966, 42.260031], [4.624888, 4.082306, 0.145977], [0.610799, 0.156389, 27.560673], [0.603218, 0.213308, 35.702929], [0.60192, 0.221013, 43.8786], [2.329829, 3.130648, 27.472783], [2.274746, 3.106308, 35.63297], [2.266483, 3.11612, 43.808387], [1.161373, 1.697848, 29.990947], [1.139053, 1.700328, 38.180475], [1.121936, 1.71374, 46.357234], [4.10794, 1.150871, 29.047823], [4.081832, 1.147776, 37.26382], [4.070193, 1.144217, 45.460526], [1.699051, 4.625083, 30.012346], [1.686592, 4.637938, 38.159786], [1.691402, 4.659927, 46.342806], [4.660038, 4.07269, 29.067868], [4.629371, 4.085386, 37.243132], [4.63823, 4.08212, 45.449006], [5.411662, 5.803946, 23.327863], [5.168863, 5.572616, 31.548612], [5.165206, 5.572406, 39.720678], [5.242986, 5.633027, 47.915852], [3.510607, 2.670796, 31.618869], [3.493678, 2.679406, 39.790637], [3.428059, 2.720015, 47.936035], [0.078197, 5.72892, 25.474661], [-0.006248, 5.785857, 33.624095], [-0.010574, 5.790771, 41.799631], [2.881107, 2.870099, 25.471248], [2.886752, 2.892857, 33.624095], [2.88058, 2.898807, 41.798754], [2.93466, 2.93671, 0.010701], [0.004344, 5.7718, 29.541714], [-0.008788, 5.785857, 37.711803], [0.005432, 5.789814, 45.883637], [2.917442, 2.897239, 29.543598], [2.884212, 2.892857, 37.711803], [2.860912, 2.902972, 45.879482], [2.974586, 5.542201, 27.453595], [2.949444, 5.532779, 35.673536], [2.94955, 5.541902, 43.856665], [5.772503, 2.614825, 27.483049], [5.71452, 2.639779, 35.662362], [5.703276, 2.645211, 43.846339], [2.971204, 0.180194, 23.459829], [2.825282, 0.250756, 31.57608], [2.81898, 0.252935, 39.750071], [2.836666, 0.268877, 47.946551], [0.072631, 3.144532, 31.577096], [0.053904, 3.145935, 39.761244], [0.006366, 3.127792, 47.949961]]}}, "run_times": ["r²SCAN relaxation of a strained layer in the DFT code, 4 runs (20 atoms): 72 to 89 s each on 16 vCPUs (AMD EPYC, Intel Xeon).", "r²SCAN bands and permittivity of a strained layer in the DFT code, 2 runs (20 atoms): 82 to 276 s each on 16 vCPUs (AMD EPYC, Intel Xeon).", "r²SCAN, HSE06, dielectric-dependent hybrid and spin–orbit levels of a strained layer in the DFT code, 2 runs (20 atoms): 217 to 363 s each on 16 vCPUs (AMD EPYC, Intel Xeon).", "r²SCAN relaxation of the superlattice (120 atoms): 670 s on 16 vCPUs (Intel Xeon)."]}